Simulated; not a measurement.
{"formula": "Ba3Ag2Si4", "space_group": "C2/m", "property": "plasma frequency and Fermi velocity", "method": {"name": "r²SCAN", "program": "The DFT code and BoltzTraP2 26.3.1", "known_error": "In our tests on 28 metals, its plasma frequencies missed the measured ones by 13% in the median and were mostly too high, most of all in the magnets Fe and FeSn, at 1.7 and 2.6 times the measured."}, "notes": ["BoltzTraP2 interpolated the bands from 644 irreducible k-points. The sums over the Fermi surface are at 300 K, without spin–orbit coupling. The plasma frequency is Drude's, unscreened. All electrons are taken to have one mean free path λ, which isn't calculated. Correlations that make electrons heavier are left out.", "These are the figures of the magnetic order that is given, and can change much with that order."], "caution": "The crystal's structure or ground state is in some doubt; see the notes after the results.", "values": {"plasma_frequency_eV": 2.53, "rms_fermi_velocity_1e5_m_per_s": 3.55, "resistivity_times_mean_free_path_1e-16_ohm_m2": 33.0, "lowest_plasma_frequency_eV": 1.15, "highest_plasma_frequency_eV": 3.74, "resistivity_times_mean_free_path_along_best_axis_1e-16_ohm_m2": 18.5, "resistivity_times_mean_free_path_along_worst_axis_1e-16_ohm_m2": 83.0, "spin_polarisation_of_current_percent": -1}, "structure": {"cell": {"a": 12.593, "b": 4.271, "c": 9.145, "beta": 94.71}, "sites": [["Ba", "2a", 0, 0, 0], ["Ba", "4i", 0.3328, 0, 0.3323], ["Ag", "4i", 0.3896, 0, 0.723], ["Si", "4i", 0.0493, 0, 0.398], ["Si", "4i", 0.2783, 0, 0.9454]], "relaxed_in": "r²SCAN", "starting_structure": "a calculated one from the Alexandria database"}, "ground_state": {"method": "r²SCAN", "program": "dft", "energy_above_hull_meV_per_atom": 67, "magnetic_order": "ferromagnetic", "kind_of_order_is_decided_in_this_method": false}, "notes_on_the_results": {"notes": ["The plasma frequency is 3.74 eV along b, 1.97 at 14° from [10−1] and 1.15 at 4° from [101], with a root mean square of 2.53.", "The resistivity times λ is 18.5 × 10⁻¹⁶ Ω m² along b, 40.2 at 13° from [10−1] and 83.0 at 5° from [101], with a harmonic mean of 33.0.", "The mean plasma frequency is 1.78 eV for the majority spin and 1.80 eV for the minority spin, which add in squares. In these sums the two spins have 0.26 and 0.28 states per eV and atom, with root-mean-square velocities of 3.60 and 3.50 × 10⁵ m/s. With one relaxation time, the current's spin polarisation is 1%, in favour of the minority spin.", "The remaining notes are on the crystal's structure and ground state.", "The magnetic order is undecided, since no order with opposed spins was tried. DFT often gives a metal weak moments that the real one lacks, so this one's may not be real."]}, "run_times": {"this_property": ["r²SCAN single point with band energies, 5 runs (9 atoms, 384 k-points, spin-polarised): from 20 s (bands at 224 k-points) to 88 s (bands at 644 k-points) on 16 vCPUs, summing to 3.3 min.", "BoltzTraP2, band interpolation and Boltzmann transport, 3 runs (9 atoms, 11 bands): from 3 s (112 irreducible k-points) to 5 s (644 irreducible k-points) on 4 vCPUs (AMD EPYC), summing to 11 s.", "Together these used 54 vCPU-minutes."]}}